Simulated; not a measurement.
{"property": "capture of carriers at a defect's level", "host": "α-Al₂O₃", "formula": "Al2O3", "space_group": "R-3c", "defect": "Ir on a site of Al", "symbol": "Ir_Al", "level": "(+3/+2)", "series": ["Capture at the levels of Ir_Al in α-Al₂O₃", "Capture at the (+3/+2) level of Ir_Al in α-Al₂O₃, alone and with a neighbouring defect", "Capture at the (+3/+2) level of defects on a site of Al in α-Al₂O₃", "Capture at the (+3/+2) level of Ir on a cation's site, in several hosts"], "method": "Every value is calculated by DFT, and not measured, in our plane-wave PAW DFT code. Each is under its method's name: the screened hybrid HSE06; DD-r²SCAN, which is r²SCAN with a share of 1/ε∞ = 0.322 of unscreened exact exchange; the middle-range hybrid HISS; or plain r²SCAN, whose gap is too narrow. The cell has 190 sites, on r²SCAN's lattice, with one mean-value k-point and smooth cutoffs centred on 510 eV (HSE06 and HISS) and 570 eV (DD-r²SCAN and r²SCAN). Each charge's start came from a search of many sites, shapes and spins in r²SCAN and HSE06. HSE06 relaxed those starts. To find two states that a downhill path joins, one charge's structure is then given the other charge and relaxed. Each method relaxed both states at those spins, and followed each along the line through the minima, with closed shells kept unpolarised. Lower electronic states were searched for at both minima's structures, and not at the other points. The points take a looser SCF tolerance than the default, which moved a test's energy by under 0.2 meV. Where the carrier leaves its orbital on the defect, the difference of the two curves is extended as a straight line. Levels have Kumagai and Oba's correction (Phys. Rev. B 89, 195205), and count from that method's own band edges. The ions beyond the cell are added, as a second vibration that a point charge displaces, to the relaxation energies, Huang–Rhys factors, light, barriers and cross-sections. Cross-sections follow Alkauskas, Yan and Van de Walle (Phys. Rev. B 90, 075202), on each method's anharmonic curves. All take HSE06's electron–phonon coupling with the bands within 26 meV of the edge, uncorrected for the cell's charge, and a point charge's Sommerfeld factor at HSE06's harmonic mean mass. That analysis is by our own code. There is no spin–orbit coupling, dispersion term, vibrational entropy or narrowing of the gap by vibrations.", "lab_check": {"result": "This kind missed most of the marks that were set before it was compared with measurements. Only its levels passed. The figures are HSE06's, mostly for Si, Ge and GaN, and no gate oxide or silicon nitride was checked.", "levels": "Passed in HSE06 and DD-r²SCAN, and missed in the other two. 55 of 57 were found, and missed by 0.13 eV on average (10% of the gap), and by up to 0.67. DD-r²SCAN's missed by 0.13, HISS's by 0.18 and r²SCAN's by 0.28. Differences within a host missed by 0.14 eV, which is 90% of their mean size, though those over 0.2 eV had the right sign in 93% of pairs. The only three in oxides (Ga₂O₃ and ZnO) were all about 0.4 eV too shallow (34 to 71% of their depth). HSE06's gaps of GaN and AlN are 8% too narrow, and the other hybrids' 5 to 16% too wide. Oxides' gaps may be further off.", "relaxation_energies": "Missed. 20 were too large by 0.17 eV on average (53% of the measured mean), as an offset and not a factor, and the other hybrids' were larger still. In GaN about 0.07 eV of that comes from how the measured ones are defined. Changes within a host were good to 28%, and those over 0.1 eV had the right sign in 96% of pairs. Ten phonon energies were 37% too low, largely as they leave out the ions beyond the cell.", "light": "Missed. All 16 energies were too low, by 0.45 eV on average (17%; DD-r²SCAN's missed by 12% and HISS's by 11%) and by up to 1.3 in ZnO, though changes over 0.2 eV within a host all had the right sign. Ten widths in GaN were within 11% on average, but their order was unreliable.", "cross_sections": "Missed badly. 30 of 44 got a value. The 16 that release under three times their relaxation energy were off by a median factor of 10, and by up to 10⁵. The other 14 were off by a median factor of about 6,000, and by up to 10¹⁰ or more, nearly all too low, as were all 7 at attractive centres.", "barriers": "Missed. The cross-sections' own had a value for only 11, which missed by 0.02 eV on average, or as much as their size. Of the 16 classical barriers on the curves, 8 were under 0.1 eV, and the rest were 0.12 to 2.3 eV. So a high barrier or a small cross-section here doesn't show that the real capture is slow."}, "known_error": "A random sample, of 69 levels of 25 defects, was repeated in HSE06 in a cell about twice as large, at one k-point. In gaps over 2 eV the levels moved by 0.3% of the gap on average, the relaxation energies by 1.5% of their mean and the barriers by 5% of theirs. In narrower gaps those were 1.3%, 7% and 27%, the last mostly in a few cases. Cross-sections typically moved under twofold, but at worst by over 10⁵ (in Ge). By the later, fuller set of those repeats, about one in nine distances between the minima, and one in seven Huang–Rhys factors, moved by 10% or more. Searching 26 crossings in all coordinates changed their barriers by about 20% of their mean, and lowered 5 by over 0.1 eV. In a small cell, VASP's HSE06 repeated 172 sums of the two relaxation energies to 0.3% of their mean in the wider gaps, and to 0.5% in the narrower. In one more it ended in another electronic state, and was 55% higher. A barrier that rests on an extended curve is rough. Searching 47 defects again, with three times the random moves, found a state that was over 0.1 eV lower at 5 of their 154 stable charges (3%), all in oxides.", "definitions": "Q is the mass-weighted distance along the straight line from the higher charge's minimum (x = 0) to the lower's (x = 1). A charge's relaxation energy is its energy at the other's structure above its own minimum. Its phonon energy is from the cell's curvature along Q about that minimum, and its Huang–Rhys factor counts the phonons in its relaxation. A barrier on the curves is the least classical energy at which the two states meet, with the carrier at its band's edge. Tunnelling or a crossing off the line can make a real activation energy far lower, and a repulsive centre's field adds to it. Marcus's is (released − λ)²/4λ, for the mean relaxation energy λ, where the two are within twofold. A capture is inverted if it releases more than the final charge's relaxation energy. Light's energies are vertical ones, between the level and that band's edge. They're given where they lie in the gap and both charges keep the carrier on the defect, and don't show that it glows. A width is at half height, for a Gaussian. It takes one vibration along the line for all those in the cell, and so is narrower than they would give wherever soft and stiff ones both take part. A cross-section is for direct capture by many phonons alone, into one final structure, and is the coefficient over √(3kT/m), with the density-of-states mass. It leaves out capture through excited or hydrogen-like states, other vibrations, Auger capture and light, so a real one can be far larger. The carrier is taken to be in its band, though many oxides trap holes by themselves. A host's atom between the sites, with an empty site beside it, has sometimes just swung aside by about 1 Å, with its bonds whole. A small v is a vacancy.", "notes_with_values_in_HSE06_unless_they_name_another_method": ["Some of these results are doubtful; see the notes after them."], "band_gap_eV": {"HSE06": 8.11, "DD-r²SCAN": 10.15, "HISS": 9.45, "r²SCAN": 7.15}, "level_above_valence_band_eV": {"HSE06": 0.23, "DD-r²SCAN": 0.97, "HISS": 0.46, "r²SCAN": -0.18}, "distance_between_the_minima_u½Å": {"HSE06": 1.02, "DD-r²SCAN": 1.09, "HISS": 1.07, "r²SCAN": 0.91}, "longest_move_of_an_atom_Å": {"HSE06": 0.09, "DD-r²SCAN": 0.1, "HISS": 0.1, "r²SCAN": 0.08}, "part_of_each_relaxation_energy_from_ions_beyond_the_cell_eV": 0.39, "states": [{"charge": 3, "net_spin_μB": 3, "structure_in_HSE06": "One Ir lies on a 6-fold site of Al, with 6 O at 1.87 to 1.94 Å.", "relaxation_is_a_rough_one_from_an_extended_curve_in": "r²SCAN", "relaxation_energy_eV": {"HSE06": 0.92, "DD-r²SCAN": 1.04, "HISS": 1.04, "r²SCAN": 0.76}, "phonon_energy_meV": {"HSE06": 67, "DD-r²SCAN": 69, "HISS": 70, "r²SCAN": 63}, "Huang_Rhys_factor": {"HSE06": 12.0, "DD-r²SCAN": 13.0, "HISS": 13.0, "r²SCAN": 9.4}}, {"charge": 2, "net_spin_μB": 2, "structure_in_HSE06": "One Ir lies on a 6-fold site of Al, with 6 O at 1.87 to 1.98 Å.", "relaxation_energy_eV": {"HSE06": 0.96, "DD-r²SCAN": 1.07, "HISS": 1.07, "r²SCAN": 0.82}, "phonon_energy_meV": {"HSE06": 69, "DD-r²SCAN": 70, "HISS": 71, "r²SCAN": 67}, "Huang_Rhys_factor": {"HSE06": 12.0, "DD-r²SCAN": 13.0, "HISS": 13.0, "r²SCAN": 10.0}}], "electron_capture": {"reaction": "Ir_Al(+3) + e⁻ → Ir_Al(+2)", "centre": "attractive", "energy_released_eV": {"HSE06": 7.88, "DD-r²SCAN": 9.17, "HISS": 8.98, "r²SCAN": 7.33}, "barrier_rests_on_an_extended_curve_in": "HSE06, DD-r²SCAN, HISS and r²SCAN", "barrier_on_the_curves_eV": {"HSE06": "over 2.5", "DD-r²SCAN": "over 2.5", "HISS": "over 2.5", "r²SCAN": "over 2.5"}, "Marcus's_barrier_eV": {"HSE06": "over 2.5", "DD-r²SCAN": "over 2.5", "HISS": "over 2.5", "r²SCAN": "over 2.5"}, "emitted_light_eV": {"HSE06": 6.92, "DD-r²SCAN": 8.11, "HISS": 7.91, "r²SCAN": 6.51}, "its_width_at_0_K_eV": {"HSE06": 0.66, "DD-r²SCAN": 0.69, "HISS": 0.69, "r²SCAN": 0.63}, "doubts_on_the_cross_section": "In HSE06 the capture releases over three times its relaxation energy, where one vibration gives far too little, and other routes usually take over. The coupling along the line is very weak, as it is where symmetry forbids it, so other vibrations, or a band just past the edge, may carry the capture. An attractive centre often captures much faster through its hydrogen-like states.", "direct_multiphonon_cross_section_at_300_K_cm²": {"HSE06": "under 1e-24", "DD-r²SCAN": "under 1e-24", "HISS": "under 1e-24", "r²SCAN": "under 1e-24"}, "in_HSE06": {"coupling_eV_per_u½Å": 0.0032, "coupling_taken_at": "Ir_Al(+2)", "Sommerfeld_factor_at_300_K": 30.0}}, "hole_capture": {"reaction": "Ir_Al(+2) + h⁺ → Ir_Al(+3)", "centre": "repulsive", "energy_released_eV": {"HSE06": 0.23, "DD-r²SCAN": 0.97, "HISS": 0.46, "r²SCAN": -0.18}, "barrier_on_the_curves_eV": {"DD-r²SCAN": 0.0, "HISS": 0.08}, "Marcus's_barrier_eV": {"HSE06": 0.13, "DD-r²SCAN": 0.0, "HISS": 0.08, "r²SCAN": 0.3}, "absorbed_light_that_frees_the_carrier_eV": {"HSE06": 1.19, "DD-r²SCAN": 2.04, "HISS": 1.53, "r²SCAN": 0.64}, "doubts_on_the_cross_section": "A point charge overstates the repulsion of so heavy or weakly screened a carrier.", "direct_multiphonon_cross_section_at_300_K_cm²": {"HSE06": 2.7e-23, "HISS": 6.8e-23, "r²SCAN": "under 1e-24"}, "its_range_among_the_hybrids_in_decades": 0.4, "in_HSE06": {"coupling_eV_per_u½Å": 0.02, "coupling_taken_at": "Ir_Al(+2)", "Sommerfeld_factor_at_300_K": 5.9e-06, "coefficient_at_300_K_cm³_per_s": 2.1e-16, "cross_section_cm²": {"150 K": "under 1e-24", "450 K": 2.8e-22}, "its_activation_energy_near_300_K_eV": 0.15}}, "agreement_between_methods": {"the_level_lies": {"in the gap's lower half": "HSE06, DD-r²SCAN and HISS", "outside the gap": "r²SCAN"}, "the_lower_barrier_on_the_curves_is": {"the hole's": "HSE06, DD-r²SCAN, HISS and r²SCAN"}, "the_electron's_capture_is": {"inverted": "HSE06, DD-r²SCAN, HISS and r²SCAN"}, "the_hole's_capture_is": {"not inverted": "HSE06, DD-r²SCAN, HISS and r²SCAN"}, "range_of_λ_among_the_hybrids_as_percent_of_its_mean": 11}, "atoms_in_HSE06": {"orbital_that_takes_the_carrier": "By Löwdin's projections at x = 0.5 and one k-point, which can make like atoms differ, it has 50% on Ir1 (mostly d), 13% on O3 (mostly p), 8% on O1 (mostly p) and 6% on O4 (mostly p), and 1% on the half of the atoms that is furthest from the defect.", "bonds_and_near_distances_that_change_most_Å_from_+3_to_+2": ["O1–O3 2.80 → 2.93", "O3–Al5 2.117 → 1.993", "O1–Al2 2.125 → 2.036", "O3–Ir1 1.865 → 1.951", "Al3–O3 2.125 → 2.043", "O1–Al4 2.117 → 2.036", "O1–Ir1 1.865 → 1.928"], "columns": "atom | place at x = 0, in Å from the defect's middle | move to x = 1, in Å | moments at x = 0 and 1, in μB | Bader charges likewise", "nearest_atoms": ["Ir1 | 0.00 0.00 0.00 | 0.01 0.01 0.01 | 1.53 1.20 | 2.38 2.15", "O1 | -0.76 1.43 0.93 | -0.02 0.08 0.01 | 0.27 0.12 | -1.24 -1.38", "O2 | 1.62 -0.05 0.93 | 0.01 -0.01 0.02 | 0.27 0.24 | -1.24 -1.30", "O3 | -0.85 -1.37 0.93 | -0.07 -0.04 0.03 | 0.27 0.07 | -1.24 -1.42", "O4 | 0.78 -1.27 -1.24 | -0.01 -0.02 -0.03 | 0.10 0.03 | -1.39 -1.46", "O5 | -1.49 -0.04 -1.24 | 0.01 0.01 0.00 | 0.10 0.10 | -1.39 -1.42", "O6 | 0.70 1.31 -1.24 | 0.01 0.01 -0.01 | 0.10 0.06 | -1.39 -1.42", "Al1 | 0.00 0.00 -2.79 | 0.01 -0.01 0.05 | 0.01 0.01 | 2.58 2.58", "Al2 | 0.01 2.89 -0.40 | -0.02 -0.04 0.02 | 0.01 0.01 | 2.59 2.59", "Al3 | -2.51 -1.44 -0.40 | 0.04 0.00 0.03 | 0.01 0.01 | 2.59 2.59", "Al4 | 0.02 2.81 2.33 | -0.01 -0.02 -0.02 | 0.01 0.01 | 2.59 2.59", "Al5 | -2.44 -1.39 2.33 | 0.04 0.01 -0.03 | 0.01 0.00 | 2.59 2.59"]}, "curves_in_HSE06": {"columns": "x | Q in u½Å | the cell's energy in eV above its own minimum, of Ir_Al(+3) | of Ir_Al(+2). Brackets mark a point that the curve leaves out, as one charge's electrons are changing their state there or before it, and a dash one that wasn't obtained.", "points": ["-2.09 | -2.13 | 2.611 | –", "-1.55 | -1.58 | 1.409 | –", "-1.03 | -1.05 | 0.607 | –", "-0.51 | -0.52 | 0.144 | (1.222)", "0.00 | 0.00 | 0.000 | 0.564", "0.25 | 0.25 | 0.034 | 0.321", "0.50 | 0.51 | 0.135 | 0.144", "0.75 | 0.76 | 0.301 | 0.036", "1.00 | 1.02 | 0.530 | 0.000", "1.49 | 1.52 | (1.101) | 0.143", "2.01 | 2.05 | – | 0.603", "2.53 | 2.58 | – | 1.403", "3.07 | 3.13 | – | 2.603"]}, "host_crystal": {"primitive_cell_Å": ["-4.7596 0.0000 0.0000", "2.3798 -4.1219 0.0000", "-2.3798 1.3740 4.3321"], "supercell_matrix": [[-2, -3, -1], [0, 2, -1], [3, 0, -1]], "nearest_image_Å": 12.7, "means_over_directions_in_r²SCAN": {"optical_permittivity": 3.1, "static_permittivity": 10.1, "mean_longitudinal_optical_phonon_meV": 108}, "masses_of_one_band_and_valley_in_HSE06": {"electron": {"density_of_states": 0.38, "harmonic_mean": 0.38}, "hole": {"density_of_states": 2.1, "harmonic_mean": 0.9}}}, "notes_on_the_results": {"notes_with_values_in_HSE06_unless_they_name_another_method": ["In r²SCAN the level lies outside the gap, so one of the two charges would give up its carrier to a band."]}, "run_times": ["HSE06 relaxation and search for lower electronic states in our DFT code, 3 runs (190 atoms): 20 to 66 s each on one H100.", "HSE06 in our DFT code: both charges' relaxations, the points of both curves, and the searches for lower electronic states (190 atoms): 232 s on one H100.", "HSE06 relaxation of the perfect supercell, and band edges in the primitive cell, in our DFT code (190 atoms): 22 s on one H200.", "HSE06 electron–phonon couplings with the band edges in our DFT code (190 atoms): 86 s on one H100.", "DD-r²SCAN in our DFT code: both charges' relaxations, the points of both curves, and the searches for lower electronic states (190 atoms): 359 s on one H100.", "DD-r²SCAN relaxation of the perfect supercell, and band edges in the primitive cell, in our DFT code (190 atoms): 15 s on one H100.", "HISS in our DFT code: both charges' relaxations, the points of both curves, and the searches for lower electronic states (190 atoms): 313 s on one H100.", "HISS relaxation of the perfect supercell, and band edges in the primitive cell, in our DFT code (190 atoms): 28 s on one H200.", "r²SCAN in our DFT code: both charges' relaxations, the points of both curves, and the searches for lower electronic states (190 atoms): 878 s on 32 vCPUs (AMD EPYC).", "r²SCAN relaxation of the perfect supercell, and band edges in the primitive cell, in our DFT code (190 atoms): 20 s on 32 vCPUs (Intel Xeon)."]}